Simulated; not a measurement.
{"material": "amorphous Ge₂₀Sb₂₀Sn₁₃S₄₇", "family": "selector and phase-change alloys", "design": {"base": "S", "second": "Sn", "second_percent": 13, "third": "Sb", "third_percent": 20, "fourth": "Ge", "fourth_percent": 20}, "nominal_atomic_percent": {"Ge": 20.0, "S": 47.0, "Sb": 20.0, "Sn": 13.0}, "method": "One cell of this glass, which learned potentials quenched from the melt and DFT then relaxed. One cell's values scatter about the glass's. The melts were cooled under a load, which was chosen to bring six trial glasses near their measured densities. So fast a quench leaves more disorder than a real glass has, and the composition may really crystallise or unmix. VASP then calculated the cells in r²SCAN+rVV10 at one k-point, without spin. A cell counts as relaxed if no force is over 0.15 eV/Å. A learned potential proposes how the ions follow a strain or a field, and directions in which it slides are pinned. That can leave one cell's modulus a fifth too high. The moduli are Voigt's averages, an upper bound. Neighbours are counted within 0.4 Å of the sum of their covalent radii but not across four-membered rings, and their means are over the atoms. The mean bond length averages each kind of bond's median. The formation energy is from the elements' crystals and molecules, whose runs had their own cutoff and k-meshes, with no correction. The electrons' responses are plain r²SCAN's. The spectrum is of independent electrons on a finer mesh, with the empty bands raised by HSE06's shift. Tauc's line is fitted where α is 100,000 to 400,000 per cm. The index is at 1550 nm, from that spectrum alone. The index leaves out the defects' absorption, below the Tauc gap or under 0.25 eV in r²SCAN. A nearly gapless cell's index can be a fifth from the others'.", "check_against_measurements": {"summary": "Against measurements on chalcogenide films and glasses, this method's mean error, and its root-mean-square error in a change, were: density 3% low and 4% (32 cases, and 1 with no value); Young's modulus 14% low and 20% (32 cases); index 7% high and 11% (18 cases); dielectric constant κ 4% high and 24% (8 cases, and 2 with no value); Tauc gap 22% low and 29% (27 cases). Over amorphous materials of all sorts, they were 1% high and 2% for 50 bond lengths, and 1% high and 13% for 53 coordination numbers. Between like materials the Tauc gap did no better than predicting no change. There were too few cases to judge dielectric constant κ. No formation energy or thermal conductivity was compared.", "properties": {"density": {"bar": "met", "least_change_taken_as_resolved": "10%"}, "Young's modulus": {"bar": "missed, with an error in a change of 20%, against a bar of 13% and 44% for predicting no change", "least_change_taken_as_resolved": "22%"}, "refractive index": {"bar": "missed, with an error in a change of 11%, against a bar of 3.5% and 22% for predicting no change", "least_change_taken_as_resolved": "13%"}, "mean bond length": {"bar": "missed, with an error in a change of 2.7% among films, against a bar of 2% and 22% for predicting no change", "least_change_taken_as_resolved": "4%"}, "mean coordination number": {"bar": "missed, with an error in a change of 13% (15% among films), against a bar of 10% and 69% for predicting no change", "least_change_taken_as_resolved": "17%"}}, "failed": {"Tauc gap, between like materials": "an error in a change of 29%, against a bar of 9% and 24% for predicting no change"}}, "atoms_in_the_cell": {"Ge": 20, "S": 47, "Sb": 20, "Sn": 13}, "density_g_per_cm3": 4.4, "youngs_modulus_gpa": 32.469, "mean_coordination": 2.84, "mean_bond_length_angstrom": 2.531, "formation_energy_ev_per_atom": -0.203, "static_dielectric_constant": 27.344, "refractive_index": 3.542, "tauc_gap_ev": 0.931, "bulk_modulus_gpa": 23.826, "shear_modulus_gpa": 12.754, "electronic_dielectric_constant": 11.83, "hse06_gap_between_levels_at_gamma_ev": 0.799, "failures": [], "structure_from_the_learned_potential": {"cubic_cell_side_angstrom": 13.715, "positions_angstrom": {"Ge": [[13.331, 0.9, 6.79], [3.868, 3.85, 12.835], [4.422, 12.249, 11.906], [10.196, 3.459, 5.374], [12.881, 10.589, 5.611], [9.079, 5.77, 13.333], [5.022, 8.328, 5.506], [3.187, 5.295, 2.372], [0.225, 12.666, 3.755], [1.159, 7.716, 5.124], [12.447, 0.301, 10.142], [11.777, 7.156, 7.318], [3.099, 0.195, 1.854], [3.622, 3.331, 9.43], [1.844, 2.123, 4.956], [7.913, 11.531, 13.061], [1.627, 13.134, 6.916], [2.365, 13.606, 9.241], [8.709, 5.163, 8.24], [9.753, 8.646, 1.259]], "S": [[8.79, 0.398, 4.151], [10.07, 10.864, 13.679], [5.477, 4.52, 9.068], [1.205, 1.07, 2.827], [12.588, 1.813, 0.141], [8.19, 13.011, 7.831], [1.13, 5.824, 3.553], [12.526, 7.601, 0.775], [7.419, 2.917, 11.718], [7.026, 7.59, 4.924], [2.382, 3.678, 0.871], [0.883, 10.052, 12.918], [3.775, 6.965, 6.727], [12.822, 8.648, 4.349], [2.801, 11.705, 2.234], [2.64, 3.725, 7.455], [4.223, 1.177, 9.644], [6.326, 10.807, 10.005], [10.803, 4.468, 12.768], [3.669, 3.345, 4.096], [3.271, 0.373, 5.663], [10.944, 5.652, 8.796], [6.23, 2.959, 1.465], [6.715, 2.369, 6.426], [12.233, 12.997, 8.166], [8.23, 13.171, 11.527], [0.244, 6.533, 7.183], [9.835, 10.92, 3.432], [10.327, 2.139, 7.16], [3.986, 8.9, 3.648], [2.288, 7.155, 0.474], [13.565, 6.814, 11.053], [0.783, 1.198, 10.274], [4.381, 10.098, 13.073], [12.784, 11.99, 1.738], [7.374, 12.705, 1.207], [12.267, 0.395, 4.73], [2.408, 4.199, 11.067], [11.031, 1.982, 10.375], [12.1, 12.496, 11.716], [12.308, 4.167, 5.381], [8.889, 5.791, 1.864], [5.419, 10.079, 6.821], [9.612, 7.871, 12.747], [7.239, 8.986, 1.402], [8.868, 5.232, 5.883], [2.929, 11.674, 10.214]], "Sb": [[11.595, 9.685, 7.914], [10.187, 12.631, 1.711], [12.663, 9.016, 11.76], [8.312, 7.824, 8.803], [3.208, 8.121, 12.117], [0.251, 10.181, 9.414], [3.711, 11.296, 4.475], [6.514, 0.287, 5.251], [4.82, 4.598, 6.628], [5.558, 8.725, 8.915], [2.651, 0.372, 13.011], [0.772, 8.901, 1.398], [8.683, 9.045, 6.24], [9.216, 2.653, 3.054], [5.185, 6.174, 13.121], [10.532, 7.085, 4.985], [1.405, 7.536, 9.286], [8.722, 11.58, 9.674], [1.744, 10.508, 6.497], [7.324, 5.338, 11.42]], "Sn": [[12.465, 5.699, 2.558], [13.699, 13.275, 13.469], [10.015, 1.978, 12.789], [12.532, 3.484, 7.948], [6.439, 6.616, 2.271], [5.088, 1.558, 3.063], [7.185, 10.91, 3.125], [6.759, 9.188, 12.341], [5.616, 1.729, 13.044], [10.333, 12.452, 5.743], [12.291, 2.59, 2.695], [13.523, 4.39, 13.517], [8.098, 1.912, 8.617]]}}, "structure_relaxed_by_dft": {"cubic_cell_side_angstrom": 13.783, "positions_angstrom": {"Ge": [[13.358, 0.899, 6.819], [3.758, 3.977, 12.885], [4.518, 12.343, 11.953], [10.172, 3.557, 5.409], [12.96, 10.601, 5.683], [9.131, 5.783, 13.314], [5.259, 8.444, 5.492], [3.133, 5.341, 2.424], [0.174, 12.683, 3.796], [1.203, 7.649, 5.102], [12.476, 0.279, 10.218], [11.88, 7.174, 7.408], [3.127, 0.131, 1.898], [3.632, 3.366, 9.43], [1.834, 2.071, 4.98], [8.053, 11.495, 13.06], [1.611, 13.185, 6.959], [2.301, 13.69, 9.325], [8.763, 5.224, 8.327], [9.832, 8.647, 1.221]], "S": [[8.825, 0.406, 4.131], [10.168, 10.852, 0.017], [5.55, 4.433, 9.041], [1.229, 1.016, 2.835], [12.589, 1.817, 0.222], [8.17, 13.191, 7.855], [1.028, 5.808, 3.508], [12.643, 7.711, 0.716], [7.36, 2.945, 11.763], [7.325, 8.049, 4.732], [2.278, 3.794, 0.851], [0.954, 10.157, 13.01], [4.153, 7.046, 6.822], [12.932, 8.611, 4.438], [2.894, 11.703, 2.254], [2.683, 3.759, 7.44], [4.167, 1.192, 9.7], [6.285, 10.873, 10.025], [10.784, 4.482, 12.567], [3.644, 3.323, 4.095], [3.283, 0.352, 5.726], [11.006, 5.713, 8.907], [6.221, 2.957, 1.448], [6.761, 2.374, 6.36], [12.282, 13.046, 8.237], [8.397, 13.156, 11.543], [0.297, 6.529, 7.287], [9.796, 10.911, 3.516], [10.279, 2.167, 7.159], [4.094, 8.958, 3.681], [2.498, 7.512, 0.788], [0.125, 6.874, 11.165], [0.735, 1.213, 10.408], [4.541, 10.231, 13.169], [12.805, 12.028, 1.763], [7.438, 12.604, 1.156], [12.265, 0.358, 4.757], [2.411, 4.31, 11.038], [10.982, 1.901, 10.397], [12.178, 12.529, 11.802], [12.314, 4.212, 5.445], [8.906, 5.639, 1.764], [5.546, 10.19, 6.862], [9.725, 7.88, 12.767], [7.276, 8.884, 1.287], [8.877, 5.372, 5.965], [2.952, 11.768, 10.288]], "Sb": [[11.696, 9.694, 8.028], [10.079, 12.635, 1.801], [12.831, 9.018, 11.807], [8.29, 7.876, 8.898], [3.177, 8.312, 12.364], [0.306, 10.231, 9.466], [3.744, 11.324, 4.54], [6.545, 0.261, 5.21], [4.913, 4.522, 6.583], [5.513, 8.746, 8.895], [2.704, 0.357, 13.124], [0.695, 9.12, 1.48], [8.935, 9.215, 6.446], [9.232, 2.686, 3.08], [5.151, 6.236, 13.247], [10.641, 7.184, 5.043], [1.516, 7.616, 9.252], [8.645, 11.61, 9.6], [1.777, 10.538, 6.597], [7.247, 5.397, 11.507]], "Sn": [[12.415, 5.724, 2.456], [13.74, 13.353, 13.582], [10.051, 2.01, 12.859], [12.486, 3.463, 7.988], [6.491, 6.516, 2.237], [5.091, 1.56, 3.064], [7.1, 10.671, 3.133], [6.826, 9.203, 12.283], [5.48, 1.872, 13.066], [10.32, 12.493, 5.809], [12.391, 2.555, 2.791], [13.45, 4.366, 13.582], [8.07, 1.991, 8.656]]}}, "run_times": ["melt and quench on a learned NEP in LAMMPS, and an anneal on PET-MAD-S 1.6, 6 runs (100 atoms): 865 to 915 s each on 4 vCPUs (Intel Xeon).", "r²SCAN+rVV10 relaxation in VASP, 6 runs (100 atoms): 607 to 2,841 s each on 16 vCPUs (AMD EPYC, Intel Xeon).", "r²SCAN response to a field in VASP, 4 runs (100 atoms): 2,411 to 5,548 s each on 16 vCPUs (AMD EPYC, Intel Xeon).", "r²SCAN+rVV10 force constants in VASP, 4 runs (100 atoms): 430 to 770 s each on 16 vCPUs (AMD EPYC, Intel Xeon).", "r²SCAN+rVV10 elastic constants in VASP, 6 runs (100 atoms): 503 to 1,219 s each on 16 vCPUs (AMD EPYC, Intel Xeon).", "HSE06 levels in VASP, 4 runs (100 atoms): 139 to 270 s each on 16 vCPUs (AMD EPYC, Intel Xeon).", "r²SCAN optical spectrum in VASP, 4 runs (100 atoms): 383 to 882 s each on 16 vCPUs (AMD EPYC, Intel Xeon)."]}